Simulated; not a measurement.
{"formula": "KCeGeSe4", "space_group": "P2_1", "property": "a calculation that gave no result", "of": {"calculation": "a slab", "settings": {"faces": 3, "most_electrons": 3000, "hybrid_electrons": 1200, "states": true, "thickness": 12, "hybrid": true}, "face": "(1 0 -4)", "cut": "1 of 2"}, "method": {"name": "a slab, for the crystal as relaxed in r²SCAN+rVV10", "program": "dft"}, "notes": ["The remaining notes are on the crystal's structure and ground state.", "r²SCAN leaves the 4f electron of trivalent Ce at the Fermi level, which can make an insulator a metal. A partly filled 4f shell has several states in r²SCAN, and a calculation can end in one that is up to 0.1 eV per atom above the lowest.", "r²SCAN+rVV10 can choose the wrong magnetic order, or give one to a crystal that really has none."], "caution": "Some of these results are doubtful; see the notes after them.", "structure": {"cell": {"a": 6.866, "b": 7.031, "c": 8.885, "beta": 107.93}, "sites": [["K", "2a", 0.2461, 0, 0.4381], ["Ce", "2a", 0.2659, 0.0106, 0.9431], ["Ge", "2a", 0.2838, 0.4752, 0.1841], ["Se", "2a", 0.0779, 0.4228, 0.9208], ["Se", "2a", 0.0865, 0.4723, 0.3549], ["Se", "2a", 0.4678, 0.732, 0.7656], ["Se", "2a", 0.4886, 0.75, 0.22]], "relaxed_in": "r²SCAN+rVV10", "starting_structure": "a calculated one from the Materials Project"}, "ground_state": {"method": "r²SCAN+rVV10", "program": "dft", "energy_above_hull_meV_per_atom": 0, "magnetic_order": "ferromagnetic", "kind_of_order_is_decided_in_this_method": false}, "notes_on_the_results": {"notes": ["Those differ slightly, which adds to the error of any difference between the runs, and can by itself fail a check.", "The slab of (1 0 -4) gave no values. A run needed more time or memory than it was given.", "The remaining notes are on the crystal's structure and ground state.", "The magnetic order is undecided, since the lowest states are too close to rank with confidence.", "Beside the open 4f shell of trivalent Ce, the gap in r²SCAN+rVV10 usually opens at the 4f levels, and one of this size was typically a third of HSE06's in our tests."]}, "run_times": {"this_calculation": ["The learned potential PET-OMat, first guess at the structure, which DFT may not use (14 atoms): 16 s on 4 vCPUs (Intel Xeon).", "The learned potential PET-OMat, screening and relaxations of candidate slabs, 5 runs (at most 96 atoms): from 76 s (1 face) to 6.6 min (13 faces) on 16 vCPUs, summing to 13 min.", "r²SCAN+rVV10 relaxation in a fixed cell, with its SCF unconverged, 4 runs (spin-polarised, cell with vacuum): from 22 min (28 atoms, 12 k-points) to 46 min (42 atoms, 16 k-points) on 16 vCPUs (Intel Xeon), summing to 2.4 h.", "r²SCAN+rVV10 relaxation in a fixed cell, with its SCF unconverged, 3 runs (70 atoms, 4 k-points, spin-polarised, cell with vacuum): 35 min to 1.7 h each on 32 vCPUs (Intel Xeon), summing to 4.0 h.", "r²SCAN+rVV10 relaxation in a fixed cell, 4 runs (spin-polarised, cell with vacuum): from 27 min (28 atoms, 16 k-points, 4 steps) to 98 min (42 atoms, 12 k-points, 6 steps) on 32 vCPUs (Intel Xeon), summing to 4.0 h.", "r²SCAN+rVV10 single point, 7 runs (spin-polarised): from 7.5 min (14 atoms, 72 k-points) to 43 min (28 atoms, 20 k-points, cell with vacuum) on 16 vCPUs (Intel Xeon), summing to 2.4 h.", "r²SCAN+rVV10 single point, 3 runs (spin-polarised): from 32 min (14 atoms, 560 k-points) to 56 min (42 atoms, 20 k-points, cell with vacuum) on 32 vCPUs (Intel Xeon), summing to 2.0 h.", "r²SCAN+rVV10 single point, with its SCF unconverged, 3 runs (spin-polarised): from 40 min (14 atoms, 560 k-points) to 44 min (42 atoms, 12 k-points, cell with vacuum) on 16 vCPUs (Intel Xeon), summing to 2.1 h.", "r²SCAN+rVV10 single point with band energies, with its SCF unconverged, 2 runs (42 atoms, spin-polarised, cell with vacuum): 31 min (12 k-points, bands at 14 k-points) and 45 min (20 k-points, bands at 16 k-points) on 16 vCPUs (Intel Xeon).", "r²SCAN+rVV10 single point with band energies, 2 runs (42 atoms, spin-polarised, cell with vacuum): 25 min (12 k-points, bands at 14 k-points) and 53 min (20 k-points, bands at 16 k-points) on 32 vCPUs (Intel Xeon).", "r²SCAN+rVV10 single point with band energies (14 atoms, 3×3×3 k-mesh, bands at 1 k-point, spin-polarised): 15 min on 4 vCPUs (Intel Xeon).", "r²SCAN+rVV10 single point with band energies (14 atoms, 54 k-points, bands at 1 k-point, spin-polarised): 7.1 min on 16 vCPUs (Intel Xeon).", "HSE06 single point with band energies, with its SCF unconverged, 2 runs (14 atoms, 3×3×3 k-mesh, bands at 3 k-points, spin-polarised): 2.1 to 4.2 min each on 16 vCPUs (Intel Xeon).", "PBEsol+U single point, 2 runs (14 atoms, 6 k-points, spin-polarised): 17 s to 4.0 min each on 4 vCPUs (AMD EPYC).", "PBEsol+U search for the lowest filling of the orbitals (14 atoms, 6 k-points, spin-polarised, light settings): 61 s on 4 vCPUs (AMD EPYC).", "HSE06 single point with band energies (14 atoms, 3×3×3 k-mesh, bands at 3 k-points, spin-polarised): 22 min on 16 vCPUs (AMD EPYC).", "HSE06 single point, with its SCF unconverged, 4 runs (28 atoms, spin-polarised, cell with vacuum): from 10 min (9 k-points) to 22 min (6 k-points) on 16 vCPUs (Intel Xeon), summing to 64 min.", "r²SCAN+rVV10 single point, 8 runs (spin-polarised): from 93 s (14 atoms, 105 k-points) to 19 min (42 atoms, 56 k-points, cell with vacuum) on 16 vCPUs, summing to 68 min.", "r²SCAN+rVV10 relaxation in a fixed cell, out of memory, 2 runs (70 atoms, 4 k-points, spin-polarised, cell with vacuum): 3 s each on 32 vCPUs (Intel Xeon).", "r²SCAN+rVV10 relaxation in a fixed cell, unfinished (70 atoms, 4 k-points, spin-polarised, cell with vacuum): 5.0 h on 32 vCPUs (Intel Xeon).", "Together these used 702 vCPU-hours."]}}